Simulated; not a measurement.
{"series": "Sb in place of Si at the dislocations of Si", "what_changes": "the dislocation", "about": "These values are gathered from the members' own records, and the series may have further members that aren't given here. A pair of members is compared in the methods that have both. The methods disagree on it if two put it in opposite orders, each by more than any stated margin, and it's otherwise too close to tell if one is within that margin. Signs are counted likewise. A percentage is null where the mean size is within the margin. Agreement between methods doesn't show that they're right.", "quantities": [{"quantity": "the binding energy at the best place found, with the Fermi level at mid-gap unless a note says otherwise, in eV (positive for attraction)", "methods_and_checks": ["Plane-wave PAW DFT, on periodic arrays of dislocations 1 to 4 nm apart. r²SCAN relaxed the structures, and the other methods are single points. This kind of calculation missed its small check against measurements. In Si, r²SCAN binds neutral O 44% and neutral B 90% more strongly than measured, and neutral Au 53% more weakly, though measurements average over sites. A weaker check of sites, mostly against images of nitride alloys, passed with 9 of 10: in eight cases in GaN, AlN and diamond (four from one experiment) r²SCAN puts the solute on the observed side of the core, as its size alone would, and in GaN it picks the dislocation that gathers more Al, but not the one that gathers more Mg. Binding energies in other hosts, and the charge levels, are unchecked."], "members": [{"member": "30° Shockley partial", "note": "Its charge is +1 at the core and +1 in the perfect crystal.", "r²SCAN": 0.22, "HSE06": 0.2, "dielectric-dependent r²SCAN hybrid": 0.21}, {"member": "90° Shockley partial (double period)", "note": "Its charge is +1 at the core and +1 in the perfect crystal.", "r²SCAN": 0.3, "HSE06": 0.28, "dielectric-dependent r²SCAN hybrid": 0.3}, {"member": "90° Shockley partial (single period)", "note": "Its charge is +1 at the core and +1 in the perfect crystal.", "r²SCAN": 0.3, "HSE06": 0.28, "dielectric-dependent r²SCAN hybrid": 0.29}, {"member": "Frank partial of interstitial type", "note": "Its charge is +1 at the core and +1 in the perfect crystal.", "r²SCAN": 0.5, "HSE06": 0.46, "dielectric-dependent r²SCAN hybrid": 0.49}, {"member": "Frank partial of vacancy type", "note": "Its charge is +1 at the core and +1 in the perfect crystal.", "r²SCAN": 0.49, "HSE06": 0.46, "dielectric-dependent r²SCAN hybrid": 0.48}, {"member": "perfect 60° dislocation (glide set)", "note": "Its charge is +1 at the core and +1 in the perfect crystal. In r²SCAN the clean cell would itself take up charge at that Fermi level, so the neutral line isn't the true reference there.", "r²SCAN": 0.5, "HSE06": 0.47, "dielectric-dependent r²SCAN hybrid": 0.49}, {"member": "Lomer edge dislocation", "note": "Its charge is +1 at the core and +1 in the perfect crystal. Its record lists doubts.", "r²SCAN": 0.6, "HSE06": 0.55, "dielectric-dependent r²SCAN hybrid": 0.59}, {"member": "perfect screw dislocation (glide set)", "note": "Its charge is +1 at the core and +1 in the perfect crystal.", "r²SCAN": 0.28, "HSE06": 0.26, "dielectric-dependent r²SCAN hybrid": 0.27}], "agreement": {"margin": 0.03, "all methods": {"on_each_member's_sign": {"agree": 8, "disagree": 0}, "on_each_pair's_order": {"agree": 22, "disagree": 0, "too_close_to_tell": 6}}, "HSE06 against r²SCAN": {"on_each_member's_sign": {"agree": 8, "disagree": 0}, "on_each_pair's_order": {"agree": 22, "disagree": 0, "too_close_to_tell": 6}, "mean_difference": -0.0287, "mean_absolute_difference_as_percent_of_the_mean_size": 7.2, "mean_absolute_difference_in_changes_between_members_as_percent_of_their_mean_size": 7.7}, "dielectric-dependent r²SCAN hybrid against r²SCAN": {"on_each_member's_sign": {"agree": 8, "disagree": 0}, "on_each_pair's_order": {"agree": 22, "disagree": 0, "too_close_to_tell": 6}, "mean_difference": -0.00875, "mean_absolute_difference_as_percent_of_the_mean_size": 2.2, "mean_absolute_difference_in_changes_between_members_as_percent_of_their_mean_size": 1.5}}}]}